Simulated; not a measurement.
{"formula": "Rh2PdSi2", "space_group": "P4/mbm", "property": "orbital make-up of the electronic states", "method": {"name": "r²SCAN, with Löwdin's projections of the states", "program": "our DFT code", "known_error": "In our tests on 61 crystals, our DFT code and VASP agreed within 0.05 eV on a centre and 1 point on a share nine times in ten, but another choice of orbitals often changes a share by 10 to 60% of itself, and typically moves a centre by 0.1 eV, or by 0.3 for an early metal's d and 0.7 for a metal's p."}, "notes": ["Our DFT code projects the states on free atoms' orbitals, made orthogonal by Löwdin's method, and our own script averages over energy, so counts and shares are approximate.", "A shell's centre is the mean energy of the middle 80% of its filled states, over all its element's atoms, and its marks are the means around their 10% and 90% points. Its count includes its share of the bonds, so a formally empty shell has one too.", "Energies are from the Fermi level, and states are counted down to −12 eV, or −17 for Si 3p. A shell may have gaps between its marks, so its centre is a mean and needn't be a level. Weight in a distant band can pull a mark far out, and the centre too.", "Densities of states are of both spins, and are converged to about 5%, except beside narrow peaks and in dips. Those at the Fermi level are averaged over about 0.1 eV, so beside a steep edge they take in its tail.", "The rest of the states lies in shells that aren't named, such as most elements' outer s, or in no orbital, as between the atoms. Most metals' empty p shells aren't projected on, so their neighbours' counts and shares take in part of that weight."], "structure": {"cell": {"a": 6.922, "c": 2.787}, "sites": [["Rh", "4g", 0.1439, 0.6439, 0], ["Pd", "2b", 0, 0, 0.5], ["Si", "4h", 0.348, 0.848, 0.5]], "relaxed_in": "r²SCAN", "starting_structure": "a calculated one from the Alexandria database"}, "values": {"filled_shells": {"Rh 4d": {"electrons_per_atom": 8.4, "centre_eV": -3.44, "lower_mark_eV": -6.4, "upper_mark_eV": -1.3}, "Pd 4d": {"electrons_per_atom": 9.4, "centre_eV": -2.9, "lower_mark_eV": -5.1, "upper_mark_eV": -1.1}, "Si 3p": {"electrons_per_atom": 2.7, "centre_eV": -4.88, "lower_mark_eV": -8.1, "upper_mark_eV": -1.3}}, "states_at_the_fermi_level_per_eV_per_atom": 0.37, "mean_states_per_eV_per_atom_in_ranges_from_the_fermi_level": {"−1.5 to 0 eV": 0.62, "−0.3 to 0 eV": 0.42, "0 to 0.3 eV": 0.31, "0 to 1.5 eV": 0.27}, "shares_at_the_fermi_level_percent": {"Rh 4d": 45, "Si 3p": 27, "Pd 4d": 17, "the rest": 11}, "states_at_the_fermi_level_per_eV_per_atom_of_its_element": {"Rh 4d": 0.42, "Pd 4d": 0.32, "Si 3p": 0.25}}, "ground_state": {"method": "r²SCAN", "program": "our DFT code", "energy_above_hull_meV_per_atom": 58, "magnetic_order": "none"}, "notes_on_the_results": {"notes": ["Within 1.5 eV of the Fermi level the density of states, per eV and atom and averaged over about 0.1 eV, is highest (1.07) at the lower end of that range. Within 1.5 eV of the Fermi level it is lowest (0.13) at the upper end of that range."]}, "run_times": {"this_property": ["Our DFT code, r²SCAN single point with density of states (10 atoms, 325 k-points, 2,300-point k-mesh for the density of states): 15 s on 16 vCPUs (AMD EPYC)."]}}